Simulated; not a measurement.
{"formula": "Tl2Mg3Br8", "space_group": "C2/m", "property": "spin–orbit splittings at the band edges", "method": {"name": "r²SCAN with spin–orbit coupling", "program": "dft", "known_error": "In our tests on 11 semiconductors with no atom heavier than tellurium, r²SCAN's split-off energies were typically 5% under the measured ones (in Carrier and Wei, arXiv:cond-mat/0403409), while its gaps are usually too narrow, and its spin splittings have had only one test against measurement (Sakano et al., arXiv:1205.3005)."}, "notes": ["The bands, and so the gap, were made self-consistent with spin–orbit coupling, with no atom moved.", "The crystal has an inversion, which with time reversal keeps every level twofold, so no band's spins are split.", "The ground state's gap with the coupling is from another run, whose band edges were sought in another way.", "Coordinates of k are in the reciprocal axes of the conventional cell.", "The remaining notes are on the crystal's structure and ground state.", "Without spin–orbit coupling, the gap in r²SCAN+rVV10 of a halide of Tl or Pb is typically about 10% too narrow.", "With spin–orbit coupling a gap in r²SCAN+rVV10 is usually too narrow, so it needn't be nearer the real one than the gap without."], "values": {"r²SCAN_gap_without_the_coupling_eV": 4.15, "r²SCAN_gap_with_the_coupling_eV": 3.8, "valence_top_at": "near k = (1, 0.17, 0)", "conduction_bottom_at": "zone-boundary point k = (1, 0, 0)", "valence_spin_splitting_meV": 0, "valence_spin_splitting_coefficient_α_eV_Å": 0, "conduction_spin_splitting_meV": 0, "conduction_spin_splitting_coefficient_α_eV_Å": 0}, "structure": {"cell": {"a": 15.871, "b": 7.833, "c": 6.838, "beta": 106.87}, "sites": [["Tl", "4i", 0.2613, 0, 0.8351], ["Mg", "2a", 0, 0, 0], ["Mg", "4h", 0, 0.2597, 0.5], ["Br", "4i", 0.098, 0, 0.397], ["Br", "4i", 0.3932, 0, 0.5551], ["Br", "8j", 0.0952, 0.2382, 0.8909]], "relaxed_in": "r²SCAN+rVV10", "starting_structure": "a calculated one from the Alexandria database"}, "ground_state": {"method": "r²SCAN+rVV10", "program": "dft", "energy_above_hull_meV_per_atom": 49, "magnetic_order": "none"}, "notes_on_the_results": {"notes": ["Without the coupling, neither edge is a threefold level that lies clear of the other bands, so no split-off energy is given."]}, "run_times": {"this_property": ["r²SCAN single point (13 atoms, 30 k-points): 13 s on 4 vCPUs (Intel Xeon).", "r²SCAN single point (13 atoms, 120 k-points): 13 s on 16 vCPUs (Intel Xeon).", "r²SCAN single point with band energies, 2 runs (13 atoms, 30 k-points): 9 s (bands at 40 k-points) and 20 s (bands at 80 k-points) on 16 vCPUs (Intel Xeon).", "r²SCAN single point with band energies (13 atoms, 30 k-points, bands at 30 k-points): 24 s on 4 vCPUs (Intel Xeon).", "r²SCAN+SOC single point with band energies (13 atoms, 30 k-points, with a search for the band edges over many further k-points): 16 s on 16 vCPUs (Intel Xeon).", "Together these used 18 vCPU-minutes."]}}